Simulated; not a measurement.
{"film": "amorphous SiO₂", "gas": "Xe", "method": "Plane-wave PAW DFT in VASP 6.6.1, at Γ, in fixed periodic cells with one neutral molecule or atom of the gas. The learned potential PET-MAD-S 1.6, with D3, proposed the sites and paths, and chose the optimiser's steps. Any structure here was then relaxed on r²SCAN+rVV10's own forces, with a cutoff of 400 eV and VASP's standard PAW datasets for most non-metals. Those settings also gave the vibrations, and leave multiple bonds such as N₂'s about 1% too long. Energies are single points at those structures, with more accurate datasets and a cutoff of 600 eV, in r²SCAN+rVV10, rev-vdW-DF2, PBE0-D3(BJ) and r²SCAN. The last lacks long-range dispersion, and any of them may prefer another site or path than the first's. Spin is assumed to be absent. Energies have no zero-point or thermal term, unless they say so.", "cells": "The film is modelled by 6 periodic cells, with no surface, which were chosen from 12 for a low energy, a wide gap and few dangling bonds. First the learned potential PET-MAD-S 1.6 quenched them from the melt at a median of about 80 K/ps, with springs to keep hot anions from pairing. r²SCAN, in an earlier build of our DFT code, then aged each by keeping whichever of over 100 local disturbances lowered it, and r²SCAN+rVV10 relaxed it to zero stress. This case tried 5 of them, with their atoms relaxed again in VASP.", "check_against_measurements": "This case has no verdict of its own. r²SCAN+rVV10's medians, with zero-point energy, were compared with measurements by marks that were set beforehand. Plain, melt-quenched amorphous SiO₂ passes, against silica glass. For He, Ne, H₂, O₂, Ar and N₂ the barriers to diffusion are off by 0.11 eV (14%) on average, and the permeabilities, at 200 to 1,000 °C, by a factor of 5. With Kr too, the permeabilities' activation energies are off by 0.16 eV (19%). Ar's barriers are too high, and O₂'s and N₂'s too low. SiO₂ of ordinary density that was built by bond switching is too open: its permeabilities are about 30 times too high, and their activation energies just miss their mark of 25%. A looser set of four barriers to diffusion, whose real films may differ from these cells, is off by 44%, and misses its mark of 35%. He's in amorphous ZrSiO₄ is within 1%, and water's is too low by under 10% in SiO₂ and by about a quarter in porous SiCOH, but H₂'s in hydrogenated carbon is six times too high. Against membranes that probably have pores or defects, with no mark, the activation energies of He and H₂ in SiC:H are six to eight times too high, and in the most methylated SiCOH, He's is about 20% too high and CO₂'s a third of the measured one. So a deposited film may pass a gas far more easily than these cells do.", "known_errors": "These are of the barrier to permeation in r²SCAN+rVV10, with percentages of the values' mean size. A case's cells scatter by 0.42 eV (37%) on average, as a standard deviation, so a median of five is itself rough. In cells of 22 films, nearly all of light elements, eight k-points or single points in a second code (our DFT code) each moved it by under 0.01 eV (under 1%) on average. Relaxing at the final settings moved it by 0.02 eV (1%), mostly through one cell that fell by a fifth. In the learned potential, eight copies of the cell with one molecule lowered it by 0.04 eV (3%) on average, and by up to 0.12 eV, in the 20 that converged. A harder search from another seed gave the same value, to 0.03 eV, in 24 of 28 cells, a lower one in two, a higher one in one, and no path in one. ", "film_alone": {"atoms_in_a_cell": {"O": 72, "Si": 36}, "density_g_per_cm3": 2.27, "median_gap_at_Γ_eV": {"r²SCAN+rVV10": 6.23, "rev-vdW-DF2": 5.43, "PBE0-D3(BJ)": 8.24, "r²SCAN": 6.36}}, "definitions": "A cell's path is the lowest that was found on which the gas can go on without end, in any one direction, through the periodic film. A window is a narrow place between two voids, and a top is a maximum of the energy along a path. The barrier to permeation is the highest top's energy minus the free gas's, and is negative where the whole path lies below that. The barrier to diffusion is that top's energy minus the cell's lowest site's, for a gas that has come to equilibrium among the sites. The gas has to stay whole, with no new covalent bond, though it may bind to a metal's ion, and H₂O, NH₃, HF and H₂ to any cation. Nothing here includes pinholes, cracks, grain boundaries, pores wider than a cell or transport after a reaction, any of which can carry far more in a real film. The potential searched the windows, dropping any hop in which the gas reacts, and it alone shows that a path joins up. DFT converged those of its tops that could be the highest, and their rivals, and then relaxed to both sides of the highest. A ring is a loop of the film's bonds at that top. The gas is followed in straight lines from the top to the minima on both sides, and may cross the smallest ring well before or after the top, which counts only if that ring is still whole. A larger ring is also named if one was found around the gas at the top. A top's lowest vibration is taken for the one along the path, and is left out. The gas's vibrations are harmonic, with the film held. One whose force constant is negative or under 0.05 eV/Å² is listed as soft, and is raised to that wherever it's used. The film's strain energy is that of its atoms as they stand, with the gas taken away, minus the relaxed film's. Two of the film's atoms count as bonded up to 0.33 Å beyond their covalent radii's sum, but not a metal to a metal, Si or Ge, nor two cations that only share an edge. A bond is listed as broken or made only if their distance also changes by more than 0.5 Å.", "cells_with_a_value": 5, "median_barrier_to_permeation_eV": {"r²SCAN+rVV10": 2.44, "rev-vdW-DF2": 2.51, "PBE0-D3(BJ)": 2.34, "r²SCAN": 2.82}, "methods_with_dispersion_agree_on_that": {"on_the_sign": true, "spread_eV": 0.17, "as_a_percent_of_r²SCAN+rVV10's": 7}, "median_barrier_to_diffusion_eV": {"r²SCAN+rVV10": 2.74, "rev-vdW-DF2": 2.73, "PBE0-D3(BJ)": 2.66, "r²SCAN": 2.76}, "r²SCAN+rVV10's_medians_with_the_gas's_zero-point_energy_eV": {"permeation": 2.46, "diffusion": 2.75}, "rough_permeability": {"about": "By transition-state theory at each cell's highest top alone: (kT/h) × (q_top/q_gas) × exp(−E/kT) × L²/(3V) ÷ RT. E is the barrier to permeation with no zero-point energy, L the path's repeat and V the cell's volume. q_top is the partition function of the gas's vibrations there, less the lowest, and q_gas the free ideal gas's in a unit volume, both from the bottoms of their wells. Every method takes r²SCAN+rVV10's vibrations. For a dilute gas, the flux through a film is this times the difference in pressure, divided by the thickness. It leaves out other paths and tops, tunnelling, the film's own motion and any change in the film on heating. It's therefore uncertain by a power of ten at best, and by many where the barrier is high, the film is cold or the cells differ.", "median_log10_of_mol_per_m_s_Pa": {"25 °C": {"r²SCAN+rVV10": -56.1, "rev-vdW-DF2": -57.3, "PBE0-D3(BJ)": -54.4, "r²SCAN": -62.5}, "200 °C": {"r²SCAN+rVV10": -40.8, "rev-vdW-DF2": -41.5, "PBE0-D3(BJ)": -39.7, "r²SCAN": -44.8}, "400 °C": {"r²SCAN+rVV10": -33.0, "rev-vdW-DF2": -33.5, "PBE0-D3(BJ)": -32.2, "r²SCAN": -35.8}, "900 °C": {"r²SCAN+rVV10": -25.1, "rev-vdW-DF2": -25.4, "PBE0-D3(BJ)": -24.6, "r²SCAN": -26.7}}, "r²SCAN+rVV10's_in_each_cell": {"25 °C": [-60.9, -55.3, -56.1, -26.4, -59.7], "200 °C": [-43.8, -40.2, -40.8, -21.9, -43.0], "400 °C": [-35.1, -32.6, -33.0, -19.6, -34.6], "900 °C": [-26.4, -24.8, -25.1, -17.3, -26.0]}}, "by_cell": {"cell 1": {"search": "The potential tried 72 windows and relaxed 13 hops among 14 sites, in 10,542 force calls. The path repeats after 12.0 Å. DFT was run at 1 of its 4 tops, and at 1 of rival paths.", "highest_top": {"energy_above_the_free_gas_eV": {"r²SCAN+rVV10": 2.71, "rev-vdW-DF2": 2.71, "PBE0-D3(BJ)": 2.66, "r²SCAN": 3.14}, "r²SCAN+rVV10": {"it_is": "a converged saddle", "zero-point_energy_above_the_free_gas's_eV": 0.02, "gas's_wavenumbers_per_cm": [130, 170], "nearest_contacts_Å": "Xe···O 2.79, Xe···O 2.85, Xe···O 2.90, Xe···O 2.93, Xe···O 3.01, Xe···O 3.02", "gas's_Bader_charge": 0.06, "from_its_centre_to_the_untouched_film's_nearest_atom_Å": 2.07, "film's_largest_move_Å": "O 0.73", "film's_strain_energy_eV": 1.19, "film's_bonds_changed": "none", "film's_atoms_within_4_Å_of_that_centre": "O -1.70 -1.87 1.18; O 2.66 -0.21 -0.99; O 1.35 2.33 -1.08; O -2.40 0.70 1.53; O 0.94 -2.10 -1.95; O -1.16 2.78 0.06; Si -0.41 -2.73 1.63; Si 2.67 1.42 -1.06; Si -0.10 3.03 -1.18; O 0.74 -2.02 2.50; O 0.28 -3.29 0.29; Si -2.89 -0.84 1.50; Si -2.44 2.22 0.95; Si 2.42 -1.47 -1.97; O -0.69 2.43 -2.55; Si 0.24 -3.41 -1.31; O 3.42 1.91 0.28"}}, "barrier_to_diffusion_eV": {"r²SCAN+rVV10": 2.88, "rev-vdW-DF2": 2.77, "PBE0-D3(BJ)": 2.85, "r²SCAN": 2.94}, "the_step_across_that_top_in_r²SCAN+rVV10": {"gas's_move_Å": 4.6, "film's_largest_move_Å": 0.8, "smallest_ring_found_that_the_gas_passes_through": "Si₇O₇", "top_above_the_minima_on_its_two_sides,_at_the_relaxations'_settings_eV": [1.91, 2.25]}}, "cell 2": {"search": "The potential tried 71 windows and relaxed 8 hops among 9 sites, in 8,395 force calls. The path repeats after 11.6 Å. DFT was run at 1 of its 2 tops, and at 0 of rival paths.", "highest_top": {"energy_above_the_free_gas_eV": {"r²SCAN+rVV10": 2.4, "rev-vdW-DF2": 2.47, "PBE0-D3(BJ)": 2.31, "r²SCAN": 2.8}, "r²SCAN+rVV10": {"it_is": "a converged saddle", "zero-point_energy_above_the_free_gas's_eV": 0.02, "gas's_wavenumbers_per_cm": [80, 170], "nearest_contacts_Å": "Xe···O 2.81, Xe···O 2.82, Xe···O 2.86, Xe···Si 3.03, Xe···O 3.10, Xe···O 3.12", "gas's_Bader_charge": 0.06, "from_its_centre_to_the_untouched_film's_nearest_atom_Å": 2.21, "film's_largest_move_Å": "O 0.72", "film's_strain_energy_eV": 1.39, "film's_bonds_changed": "none", "film's_atoms_within_4_Å_of_that_centre": "O -2.65 0.90 0.24; O 0.94 -2.66 0.10; O 2.76 -0.74 0.04; Si -1.95 2.32 -0.10; O -1.22 2.39 -1.56; O -0.90 2.80 1.03; O 2.59 1.93 -0.82; Si 3.33 0.76 0.06; Si 2.51 -2.33 -0.09; O -1.58 -3.12 -0.94; Si -0.28 -3.68 -0.12; O -3.18 -1.15 -1.55; Si -3.74 -0.04 -0.49; O 1.21 2.38 2.68; Si -0.30 2.94 2.52; O -1.77 0.73 -3.46; O 3.42 1.33 1.56"}}, "barrier_to_diffusion_eV": {"r²SCAN+rVV10": 2.85, "rev-vdW-DF2": 2.9, "PBE0-D3(BJ)": 2.8, "r²SCAN": 2.92}, "the_step_across_that_top_in_r²SCAN+rVV10": {"gas's_move_Å": 6.3, "film's_largest_move_Å": 0.8, "smallest_ring_found_that_the_gas_passes_through": "Si₉O₉", "top_above_the_minima_on_its_two_sides,_at_the_relaxations'_settings_eV": [2.88, 1.98]}}, "cell 3": {"search": "The potential tried 71 windows and relaxed 10 hops among 13 sites, in 8,473 force calls. The path repeats after 12.0 Å. DFT was run at 2 of its 9 tops, and at 0 of rival paths.", "highest_top": {"energy_above_the_free_gas_eV": {"r²SCAN+rVV10": 2.44, "rev-vdW-DF2": 2.51, "PBE0-D3(BJ)": 2.34, "r²SCAN": 2.82}, "r²SCAN+rVV10": {"it_is": "a converged saddle", "zero-point_energy_above_the_free_gas's_eV": 0.02, "gas's_wavenumbers_per_cm": [110, 150], "nearest_contacts_Å": "Xe···O 2.79, Xe···O 2.87, Xe···O 2.92, Xe···O 2.95, Xe···O 3.12, Xe···O 3.21", "gas's_Bader_charge": 0.06, "from_its_centre_to_the_untouched_film's_nearest_atom_Å": 2.06, "film's_largest_move_Å": "O 0.83", "film's_strain_energy_eV": 1.34, "film's_bonds_changed": "none", "film's_atoms_within_4_Å_of_that_centre": "O -1.77 -2.12 0.45; O 1.69 2.30 0.32; O -0.52 0.72 -2.78; O 2.51 0.03 1.56; O -0.73 -0.98 2.87; O -1.85 -1.44 -2.19; Si -1.91 -1.71 2.02; O -0.58 3.20 -0.72; Si 1.03 3.11 -0.88; Si 1.04 1.03 -3.07; Si 2.73 1.59 1.30; Si -2.55 -2.20 -0.97; O 2.12 -0.16 -2.79; O 1.45 2.36 -2.25; Si -1.70 -0.27 -3.27; O -3.11 -0.67 2.00"}}, "barrier_to_diffusion_eV": {"r²SCAN+rVV10": 2.74, "rev-vdW-DF2": 2.73, "PBE0-D3(BJ)": 2.66, "r²SCAN": 2.76}, "the_step_across_that_top_in_r²SCAN+rVV10": {"gas's_move_Å": 7.2, "film's_largest_move_Å": 0.6, "smallest_ring_found_that_the_gas_passes_through": "Si₈O₈", "top_above_the_minima_on_its_two_sides,_at_the_relaxations'_settings_eV": [2.74, 1.48]}}, "cell 4": {"search": "The potential tried 70 windows and relaxed 5 hops among 8 sites, in 6,506 force calls. The path repeats after 12.0 Å. DFT was run at 1 of its 4 tops, and at 0 of rival paths.", "highest_top": {"energy_above_the_free_gas_eV": {"r²SCAN+rVV10": 0.7, "rev-vdW-DF2": 0.82, "PBE0-D3(BJ)": 0.65, "r²SCAN": 1.06}, "r²SCAN+rVV10": {"it_is": "a converged saddle", "zero-point_energy_above_the_free_gas's_eV": 0.01, "gas's_wavenumbers_per_cm": [60, 130], "nearest_contacts_Å": "Xe···O 2.93, Xe···O 3.01, Xe···O 3.13, Xe···O 3.13, Xe···O 3.31, Xe···Si 3.43", "gas's_Bader_charge": 0.05, "from_its_centre_to_the_untouched_film's_nearest_atom_Å": 2.59, "film's_largest_move_Å": "O 0.45", "film's_strain_energy_eV": 0.37, "film's_bonds_changed": "none", "film's_atoms_within_4_Å_of_that_centre": "O 2.08 -1.09 -1.75; O -2.52 0.21 1.64; O -1.48 2.58 0.97; O 3.01 0.85 0.16; O -2.39 -2.20 0.65; Si 3.26 -0.25 -1.04; Si -2.82 1.68 1.07; O -2.28 -1.76 -2.00; Si -2.59 -1.36 2.00; O 0.01 -1.75 -3.30; O -1.40 -1.83 2.96; Si 1.61 -1.64 -3.21; O -3.54 1.73 -0.40; Si -2.89 -2.64 -0.80"}}, "barrier_to_diffusion_eV": {"r²SCAN+rVV10": 1.08, "rev-vdW-DF2": 1.2, "PBE0-D3(BJ)": 1.1, "r²SCAN": 1.16}, "the_step_across_that_top_in_r²SCAN+rVV10": {"gas's_move_Å": 8.8, "film's_largest_move_Å": 0.4, "smallest_ring_found_that_the_gas_passes_through": "Si₉O₉", "top_above_the_minima_on_its_two_sides,_at_the_relaxations'_settings_eV": [0.78, 1.09]}}, "cell 5": {"search": "The potential tried 71 windows and relaxed 6 hops among 10 sites, in 6,569 force calls. The path repeats after 11.9 Å. DFT was run at 1 of its 3 tops, and at 0 of rival paths.", "highest_top": {"energy_above_the_free_gas_eV": {"r²SCAN+rVV10": 2.65, "rev-vdW-DF2": 2.65, "PBE0-D3(BJ)": 2.59, "r²SCAN": 3.06}, "r²SCAN+rVV10": {"it_is": "a converged saddle", "zero-point_energy_above_the_free_gas's_eV": 0.02, "gas's_wavenumbers_per_cm": [120, 170], "nearest_contacts_Å": "Xe···O 2.71, Xe···O 2.74, Xe···O 2.86, Xe···O 3.03, Xe···O 3.08, Xe···O 3.17", "gas's_Bader_charge": 0.05, "from_its_centre_to_the_untouched_film's_nearest_atom_Å": 2.19, "film's_largest_move_Å": "O 0.56", "film's_strain_energy_eV": 1.17, "film's_bonds_changed": "none", "film's_atoms_within_4_Å_of_that_centre": "O -1.26 2.15 -1.06; O -0.47 -2.62 0.64; O 2.35 0.84 1.40; O 1.16 2.79 -0.23; O -1.30 -1.83 -2.10; O 1.75 -1.71 2.01; Si -1.17 -2.87 -0.83; Si -0.03 3.15 -1.26; Si 2.36 2.33 0.77; Si 0.90 -2.99 1.47; Si 2.43 -0.32 2.53; O -2.90 0.26 -1.99; Si -2.77 1.72 -1.37; O 1.89 -2.62 -1.83; Si -2.29 -0.87 -2.96"}}, "barrier_to_diffusion_eV": {"r²SCAN+rVV10": 2.69, "rev-vdW-DF2": 2.58, "PBE0-D3(BJ)": 2.64, "r²SCAN": 2.72}, "the_step_across_that_top_in_r²SCAN+rVV10": {"gas's_move_Å": 4.2, "film's_largest_move_Å": 0.3, "smallest_ring_found_that_the_gas_passes_through": "Si₇O₇", "top_above_the_minima_on_its_two_sides,_at_the_relaxations'_settings_eV": [2.67, 1.51]}}}, "run_times": ["r²SCAN+rVV10 relaxation and vibrations of the free gas, in VASP (1 atoms): 48 s on 16 vCPUs (AMD EPYC).", "single points in r²SCAN+rVV10, then rev-vdW-DF2, then r²SCAN, then PBE0-D3(BJ), in VASP, 16 runs (1 to 109 atoms): 169 to 2,874 s each on 16 vCPUs (AMD EPYC, Intel Xeon).", "r²SCAN+rVV10 relaxation of the film alone, in VASP, 10 runs (108 atoms): 171 to 800 s each on 16 vCPUs (AMD EPYC, Intel Xeon).", "the search for sites and paths with the learned potential PET-MAD-S 1.6, 5 runs (109 atoms): 1,199 to 1,686 s each on 16 vCPUs (AMD EPYC, Intel Xeon).", "r²SCAN+rVV10 relaxation of the gas at a site, in VASP, 11 runs (109 atoms): 197 to 319 s each on 16 vCPUs (AMD EPYC, Intel Xeon).", "r²SCAN+rVV10 search for the saddle at a top, in VASP, 7 runs (109 atoms): 356 to 497 s each on 16 vCPUs (AMD EPYC, Intel Xeon).", "r²SCAN+rVV10 relaxations from both sides of the highest top, in VASP, 5 runs (109 atoms): 1,016 to 2,308 s each on 16 vCPUs (AMD EPYC, Intel Xeon).", "single points in r²SCAN+rVV10, in VASP, 10 runs (108 atoms): 209 to 488 s each on 16 vCPUs (AMD EPYC, Intel Xeon).", "r²SCAN+rVV10 vibrations of the gas in the held film, in VASP, 10 runs (109 atoms): 403 to 722 s each on 16 vCPUs (AMD EPYC, Intel Xeon)."]}